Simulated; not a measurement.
{"formula": "Li4Cr3Nb2V3O16", "space_group": "Cm", "property": "altermagnetism and spin splitting", "method": {"name": "r²SCAN+U (U = 1 eV on Cr and 1 eV on V)", "program": "dft", "known_error": "Its classing of a given order agreed with a second analysis for all 137 antiferromagnets in our tests, so it is as sure as the calculated order and structure."}, "notes": ["In the calculated order, spins are opposed in all of the Cr1–V2 pairs at 2.86 Å and in all of the Cr2–V1 pairs at 2.86 Å. An element's sites are numbered as they come in the structure. The real crystal's pattern can be another.", "The remaining notes are on the crystal's structure and ground state.", "In our tests on oxides, the gap in r²SCAN with a U missed measured ones by 0.5 eV on average, and was about as often too wide as too narrow.", "r²SCAN+U can choose the wrong magnetic order, or give one to a crystal that really has none."], "structure": {"cell": {"a": 10.21, "b": 5.887, "c": 9.554, "beta": 90.84}, "sites": [["Li", "2a", 0, 0, 0], ["Li", "2a", 0.0051, 0, 0.4996], ["Li", "2a", 0.3347, 0, 0.4073], ["Li", "2a", 0.6668, 0, 0.9105], ["Cr", "2a", 0.1745, 0, 0.7239], ["Cr", "4b", 0.0877, 0.2551, 0.2229], ["Nb", "2a", 0.3318, 0, 0.0031], ["Nb", "2a", 0.6672, 0, 0.5013], ["V", "2a", 0.8295, 0, 0.2269], ["V", "4b", 0.4166, 0.2429, 0.7243], ["O", "2a", 0.1672, 0, 0.1042], ["O", "2a", 0.3358, 0, 0.6141], ["O", "2a", 0.4817, 0, 0.8515], ["O", "2a", 0.5219, 0, 0.3465], ["O", "2a", 0.6682, 0, 0.1151], ["O", "2a", 0.8363, 0, 0.5987], ["O", "2a", 1.002, 0, 0.3133], ["O", "2a", 1.0041, 0, 0.813], ["O", "4b", 0.0885, 0.2497, 0.602], ["O", "4b", 0.2409, 0.2771, 0.352], ["O", "4b", 0.2595, 0.22, 0.8525], ["O", "4b", 0.4197, 0.2473, 0.1012]], "relaxed_in": "r²SCAN+U (U = 1 eV on Cr and 1 eV on V)", "starting_structure": "a calculated one from the Materials Project"}, "values": {"is_altermagnet": false, "largest_spin_moment_within_a_sphere_μB": 2.4}, "ground_state": {"method": "r²SCAN+U", "program": "dft", "energy_above_hull_meV_per_atom": 6, "magnetic_order": "antiferromagnetic"}, "notes_on_the_results": {"notes": ["It isn't an altermagnet, since a translation takes one spin's atoms to the other's, which makes the two spins' bands the same at every k-point. None of the orders that were searched is one."]}}